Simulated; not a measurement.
{"formula": "Cu2CdGeSeS3", "space_group": "Cm", "property": "point defect", "of": {"defect": "S on Se's site"}, "method": {"name": "HSE06 supercell at one k-point, with the atoms held where r²SCAN left them after a search in PBEsol, and corrected for its size", "program": "VASP 6.6.1, with our DFT code for the band gap and the permittivities, and pydefect 0.10.1 for the correction"}, "notes": ["Charges from +2 to −2 were calculated, in a supercell of 48 atoms whose images lie 10.3 Å apart. There, at one mean-value k-point, away from Γ, VASP relaxed 16 defect structures with PBEsol, and then, with r²SCAN, the best at each charge that the defect held. A relaxation stops, often at its first step in the second functional, once it is predicted to gain under 4 meV more in the first or 8 meV in the second, and that gain is counted. One that runs out of steps may have up to 50 meV left. The size correction (after Kumagai and Oba) uses a static permittivity of 11.4 to 11.7 by axis.", "VASP then ran HSE06 on one of the defect's structures and on the perfect cell, with the atoms held. Those are the states that were stable in r²SCAN or might become so, and the hybrid hasn't tested any other charge. The valence-band top is the perfect cell's highest level, moved by r²SCAN's step from its k-point to the true top, and the gap of 1.4 eV is HSE06's by our DFT code.", "An electron that might trap itself beside it wasn't sought. Only the nearest neighbours are listed, so longer bonds may be left out.", "The remaining notes are on the crystal's structure and ground state.", "r²SCAN puts Cu's and Ag's filled d levels too high, so such a compound's gap is typically 0.6 to 1.1 eV too narrow, and can close."], "values": {"host_band_gap_eV": 1.41, "stable_charges": [0], "transition_levels": []}, "structure": {"cell": {"a": 7.872, "b": 7.862, "c": 6.581, "beta": 126.17}, "sites": [["Cu", "4b", 0, 0.2353, 0], ["Cd", "2a", 0.4909, 0, 0.4775], ["Ge", "2a", 0.9838, 0, 0.4829], ["Se", "2a", 0.3571, 0, 0.762], ["S", "2a", 0.8914, 0, 0.7488], ["S", "4b", 0.3561, 0.2743, 0.2184]], "relaxed_in": "r²SCAN", "starting_structure": "a calculated one from the Open Quantum Materials Database"}, "ground_state": {"method": "r²SCAN", "program": "our DFT code", "energy_above_hull_meV_per_atom": 14, "magnetic_order": "none"}, "notes_on_the_results": {"notes": ["The defect is neutral at every Fermi level, with no level found in the gap. No positive state was found to be stable in the gap. No negative state was found to be stable in the gap.", "Counting from the valence-band top, the study from r²SCAN's energies, in the same gap, has no level in the gap.", "At a charge of 0, it has 1 Ge at 2.27 Å, 2 Cu at 2.31 Å and 1 Cd at 2.56 Å, where Se had 1 Ge at 2.37 Å, 2 Cu at 2.44 Å and 1 Cd at 2.63 Å."], "on_the_method": {"known_error": "This sort of defect wasn't checked systematically, but donors' levels deeper than 0.1 eV were 0.3 eV from measured ones on average, and anion vacancies' 0.5 eV."}}, "run_times": {"this_property": ["Our DFT code, r²SCAN single point (8 atoms, 60 k-points): 10 s on 4 vCPUs (Intel Xeon 6975P-C).", "Our DFT code, HSE06 single point with band energies (8 atoms, 100 k-points, bands at 2 k-points): 41 s on 16 vCPUs (AMD EPYC).", "Our DFT code, r²SCAN single point with band energies (8 atoms, 128 k-points, bands at 4 k-points): 9 s on 4 vCPUs (AMD EPYC).", "Our DFT code, r²SCAN DFPT Γ-point phonons, permittivity and Born charges with their ground state (8 atoms, 245 k-points, further k-points of its own for the field's response): 5.5 min on 4 vCPUs (AMD EPYC 9R45).", "pydefect, finite-size charge corrections, 14 runs: 2 s each on 4 vCPUs (AMD EPYC), summing to 28 s.", "Its runs, timed or not, include those on the perfect crystal, and the semilocal search for the defect's structures."]}}